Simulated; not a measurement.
{"formula": "MoRhIr2", "space_group": "Amm2", "property": "plasma frequency and Fermi velocity", "method": {"name": "r²SCAN", "program": "The DFT code and BoltzTraP2 26.3.1", "known_error": "In our tests on 28 metals, its plasma frequencies missed the measured ones by 13% in the median and were mostly too high, most of all in the magnets Fe and FeSn, at 1.7 and 2.6 times the measured."}, "notes": ["BoltzTraP2 interpolated the bands from 2031 irreducible k-points. The sums over the Fermi surface are at 300 K, without spin–orbit coupling. The plasma frequency is Drude's, unscreened. All electrons are taken to have one mean free path λ, which isn't calculated. Correlations that make electrons heavier are left out."], "structure": {"cell": {"a": 4.373, "b": 5.483, "c": 9.512}, "sites": [["Mo", "2a", 0, 0, 0], ["Mo", "2b", 0.5, 0, 0.3346], ["Rh", "4d", 0, 0.2492, 0.2508], ["Ir", "2a", 0, 0, 0.5016], ["Ir", "2b", 0.5, 0, 0.8342], ["Ir", "4e", 0.5, 0.249, 0.5855]], "relaxed_in": "r²SCAN", "starting_structure": "a calculated one from the Open Quantum Materials Database"}, "values": {"plasma_frequency_eV": 4.93, "rms_fermi_velocity_1e5_m_per_s": 4.61, "resistivity_times_mean_free_path_1e-16_ohm_m2": 10.0, "lowest_plasma_frequency_eV": 4.65, "highest_plasma_frequency_eV": 5.21, "resistivity_times_mean_free_path_along_best_axis_1e-16_ohm_m2": 9.36, "resistivity_times_mean_free_path_along_worst_axis_1e-16_ohm_m2": 10.5}, "ground_state": {"method": "r²SCAN", "program": "dft", "energy_above_hull_meV_per_atom": 0, "magnetic_order": "none"}, "notes_on_the_results": {"notes": ["The plasma frequency is 5.21 eV along b, 4.92 along c and 4.65 along a, with a root mean square of 4.93. On their own k-mesh, these sums have 0.62 states per eV and atom at the Fermi level.", "The resistivity times λ is 9.36 × 10⁻¹⁶ Ω m² along b, 10.2 along c and 10.5 along a, with a harmonic mean of 10.0."]}, "run_times": {"this_property": ["r²SCAN single point with band energies (8 atoms, 441 k-points, bands at 125 k-points): 29 s on 4 vCPUs (AMD EPYC).", "r²SCAN single point with band energies, 7 runs (8 atoms, 441 k-points): from 14 s (bands at 320 k-points) to 26 s (bands at 1,015 k-points) on 16 vCPUs (AMD EPYC), summing to 2.4 min.", "BoltzTraP2, band interpolation and Boltzmann transport, 4 runs (8 atoms, 9 bands): from 6 s (125 irreducible k-points) to 25 s (2,031 irreducible k-points) on 4 vCPUs (AMD EPYC), summing to 47 s.", "Together these used 43 vCPU-minutes."]}}